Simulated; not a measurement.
{"material": "amorphous B₀.₉Ga₀.₁O₁.₅ on 4H-SiC", "family": "amorphous insulators on GaN and silicon carbide", "design": {"channel": "4H-SiC", "host": "B", "guest": "Ga", "share": 0.1, "nitrogen": 0}, "what": "one cell of amorphous B₀.₉Ga₀.₁O₁.₅", "formula": "Ga5B47O78", "method": "Quenched from the melt with the learned potential PET-MAD, which also gave the vibrations, and relaxed with its cell in r²SCAN (our DFT code). The gap with vibrations is from one snapshot, so its difference from the gap at rest is noisy. A gap is at Γ. It passes over one filled level for every 20 anions, and up to as many empty ones that are spread over fewer than ten atoms. The optical permittivity is from r²SCAN in VASP.", "check_against_measurements": {"summary": "Barriers for holes were compared with 18 photoemission values from three groups, mostly of simple oxides on GaN. A change of insulator within one group's values was 0.63 eV off, against 1.03 eV for predicting no change, but among the metal oxides alone it was hardly better than predicting no change. Barriers for electrons failed the same check (1.6 eV off, no better than no change), and oxynitrides, the interface's own dipole and the other properties are unchecked.", "properties": {"barrier for holes": {"bar": "missed, with an error in a change of 0.63 eV, where 0.5 was allowed and predicting no change gives 1.03", "least_change_taken_as_resolved": "0.65 eV"}}, "failed": {"barrier for electrons": "an error in a change of 1.63 eV, against a bar of 0.50 and 1.60 for predicting no change"}}, "known_limit": "Against 12 measured cases on GaN and SiC, ten of this method's conduction edges were within about 0.8 eV, as often high as low. MgO's was about 3 eV too low, and that of an oxide of Al and Ti 1.5 eV too high. So a change in the barrier for electrons between insulators was no better than predicting none.", "caveats": ["By our own rule, a cell is partly crystallised if its cations' strongest Bragg peak is over half a perfect crystal's. Glassy ones have 0.15 to 0.4 of it, and some lie between.", "The hybrid's gaps of these glasses can miss those of real films by about 2 eV either way. Silica's is 9.9 eV against a measured 8.9 (Afanas'ev and Stesmans, 2000), and MgO's barriers on GaN are 2.3 eV for holes and 0.1 for electrons, against a measured 1.2 and 2.8 (Supardan and colleagues, 2019)."], "quench_ps": 14.7, "partly_crystallised": false, "density_g_cm3": 1.759, "optical_permittivity_zz": 2.011, "gap_ev": {"r2scan": 5.535, "hse06": 6.762, "dielectric_dependent_pbe0": 10.14, "dielectric_dependent_pbe0_with_vibrations": 9.738}, "cations": {"B": {"anions_around": 3.0, "median_bond_angstrom": 1.364}, "Ga": {"anions_around": 4.2, "median_bond_angstrom": 1.807}}, "largest_force_left_ev_angstrom": 0.063, "structure_from_learned_potential": {"lattice_angstrom": [[12.281, 0.0, 0.0], [0.0, 12.281, 0.0], [0.0, 0.0, 12.281]], "sites_fractional": [["Ga", 0.8303, 0.6049, 0.7013], ["O", 0.5082, 0.7935, 0.8889], ["O", 0.3452, 0.816, 0.0714], ["B", 0.9903, 0.4652, 0.6252], ["B", 0.4701, 0.0257, 0.6309], ["B", 0.7668, 0.0559, 0.9686], ["O", 0.9366, 0.4545, 0.032], ["O", 0.0351, 0.1813, 0.184], ["Ga", 0.8211, 0.6771, 0.9291], ["O", 0.6352, 0.7408, 0.3727], ["O", 0.9166, 0.2813, 0.4298], ["B", 0.4684, 0.7492, 0.794], ["O", 0.5545, 0.619, 0.2414], ["O", 0.6762, 0.9118, 0.2096], ["Ga", 0.9751, 0.802, 0.0719], ["O", 0.4855, 0.1215, 0.6898], ["O", 0.1646, 0.2771, 0.5972], ["O", 0.9907, 0.5447, 0.1932], ["B", 0.6931, 0.2016, 0.4939], ["O", 0.6993, 0.5618, 0.355], ["O", 0.6986, 0.6396, 0.6539], ["O", 0.6306, 0.982, 0.4147], ["B", 0.6696, 0.9201, 0.0979], ["O", 0.2853, 0.0807, 0.8628], ["O", 0.5287, 0.2912, 0.8876], ["B", 0.9532, 0.5476, 0.0894], ["O", 0.3976, 0.0217, 0.5492], ["B", 0.1329, 0.8586, 0.8011], ["O", 0.0787, 0.8103, 0.3748], ["O", 0.7894, 0.016, 0.8691], ["B", 0.3127, 0.0353, 0.1672], ["O", 0.9321, 0.5571, 0.6115], ["B", 0.7914, 0.0375, 0.7603], ["B", 0.3601, 0.7094, 0.0384], ["B", 0.23, 0.3073, 0.3703], ["B", 0.7259, 0.4708, 0.8879], ["O", 0.0678, 0.2492, 0.7679], ["B", 0.6297, 0.6442, 0.3241], ["B", 0.5985, 0.323, 0.8072], ["O", 0.5934, 0.2831, 0.7045], ["B", 0.988, 0.3247, 0.7755], ["B", 0.5055, 0.2175, 0.9685], ["B", 0.2805, 0.7322, 0.857], ["O", 0.2088, 0.3854, 0.447], ["B", 0.1525, 0.3731, 0.5416], ["O", 0.3261, 0.2519, 0.3724], ["O", 0.1885, 0.1199, 0.6983], ["O", 0.6775, 0.4002, 0.8194], ["B", 0.8193, 0.3314, 0.4116], ["O", 0.9942, 0.1169, 0.3656], ["O", 0.798, 0.5464, 0.8456], ["O", 0.7351, 0.4913, 0.1807], ["O", 0.1064, 0.3848, 0.9698], ["B", 0.4202, 0.9969, 0.4411], ["O", 0.9019, 0.8214, 0.9402], ["B", 0.636, 0.9256, 0.6879], ["B", 0.3106, 0.1705, 0.9215], ["B", 0.6377, 0.7226, 0.6889], ["B", 0.8863, 0.8971, 0.4819], ["B", 0.6897, 0.2252, 0.0443], ["B", 0.1659, 0.9202, 0.1175], ["B", 0.7203, 0.4263, 0.0929], ["O", 0.0219, 0.866, 0.7907], ["O", 0.7247, 0.3034, 0.4661], ["O", 0.9261, 0.647, 0.0412], ["B", 0.1168, 0.8, 0.2711], ["O", 0.0975, 0.8783, 0.0435], ["O", 0.3575, 0.7503, 0.7799], ["O", 0.7615, 0.1164, 0.4625], ["O", 0.4275, 0.6434, 0.0992], ["O", 0.437, 0.8954, 0.405], ["B", 0.5573, 0.195, 0.6484], ["O", 0.4071, 0.1693, 0.9782], ["O", 0.583, 0.1905, 0.044], ["O", 0.0934, 0.7056, 0.2121], ["O", 0.9417, 0.3462, 0.8761], ["B", 0.99, 0.7474, 0.4028], ["B", 0.7471, 0.485, 0.2919], ["Ga", 0.8264, 0.9424, 0.2367], ["O", 0.6828, 0.7235, 0.9395], ["O", 0.23, 0.0092, 0.0967], ["O", 0.5996, 0.1774, 0.5467], ["O", 0.819, 0.9426, 0.3999], ["B", 0.9559, 0.1785, 0.449], ["O", 0.9072, 0.9553, 0.5719], ["O", 0.5939, 0.8688, 0.0363], ["B", 0.9689, 0.1263, 0.2554], ["O", 0.88, 0.0765, 0.2146], ["B", 0.7301, 0.0156, 0.4292], ["O", 0.7494, 0.9841, 0.053], ["O", 0.4773, 0.7945, 0.2108], ["B", 0.2189, 0.0505, 0.7787], ["O", 0.0888, 0.4579, 0.5742], ["O", 0.7056, 0.4804, 0.9965], ["O", 0.1834, 0.2773, 0.1093], ["B", 0.4873, 0.683, 0.1845], ["O", 0.7194, 0.3157, 0.1003], ["B", 0.6009, 0.7936, 0.9516], ["O", 0.9668, 0.1427, 0.5549], ["O", 0.816, 0.4097, 0.3346], ["B", 0.9178, 0.0607, 0.6094], ["O", 0.7007, 0.0165, 0.699], ["O", 0.3076, 0.6731, 0.9494], ["B", 0.1245, 0.2466, 0.1983], ["O", 0.1726, 0.8823, 0.225], ["O", 0.7653, 0.1655, 0.9887], ["O", 0.4019, 0.9676, 0.1789], ["O", 0.5306, 0.705, 0.7151], ["O", 0.6834, 0.8261, 0.699], ["O", 0.1487, 0.2867, 0.2981], ["O", 0.2428, 0.2585, 0.9265], ["O", 0.1967, 0.9421, 0.7696], ["O", 0.9037, 0.8273, 0.1962], ["B", 0.4073, 0.8618, 0.1506], ["B", 0.9962, 0.3925, 0.9607], ["O", 0.9757, 0.647, 0.3562], ["B", 0.9429, 0.8046, 0.8361], ["B", 0.1765, 0.3042, 0.0028], ["O", 0.175, 0.7627, 0.8407], ["B", 0.1385, 0.2182, 0.687], ["O", 0.9489, 0.3835, 0.6902], ["O", 0.4227, 0.0861, 0.3727], ["O", 0.5301, 0.9349, 0.6579], ["B", 0.0199, 0.6309, 0.2562], ["O", 0.9163, 0.7914, 0.472], ["O", 0.8814, 0.081, 0.7132], ["Ga", 0.567, 0.8668, 0.3396], ["O", 0.891, 0.7172, 0.7894], ["B", 0.3522, 0.1543, 0.3251], ["O", 0.3036, 0.1274, 0.2272]]}, "structure_after_r2scan": {"lattice_angstrom": [[12.668, -0.395, 0.145], [-0.395, 11.926, -0.126], [0.145, -0.126, 13.166]], "sites_fractional": [["Ga", 0.8465, 0.6095, 0.7217], ["O", 0.527, 0.7879, 0.8975], ["O", 0.3779, 0.822, 0.0815], ["B", 0.991, 0.444, 0.6806], ["B", 0.4868, 0.0212, 0.6224], ["B", 0.7635, 0.0765, 0.9329], ["O", 0.9191, 0.4647, 0.025], ["O", 0.0777, 0.1841, 0.202], ["Ga", 0.8339, 0.7004, 0.9283], ["O", 0.6203, 0.7148, 0.3789], ["O", 0.9049, 0.2897, 0.3811], ["B", 0.4925, 0.7348, 0.8099], ["O", 0.5506, 0.6071, 0.237], ["O", 0.713, 0.9285, 0.1697], ["Ga", 0.9926, 0.8149, 0.0662], ["O", 0.5084, 0.1255, 0.6684], ["O", 0.1405, 0.2238, 0.6308], ["O", 0.9535, 0.5554, 0.1839], ["B", 0.6918, 0.2007, 0.458], ["O", 0.6964, 0.5483, 0.3246], ["O", 0.7254, 0.6493, 0.6726], ["O", 0.6083, 0.9663, 0.3764], ["B", 0.6999, 0.945, 0.0704], ["O", 0.291, 0.1347, 0.8703], ["O", 0.5229, 0.3168, 0.8219], ["B", 0.9332, 0.5597, 0.0835], ["O", 0.4054, 0.009, 0.5577], ["B", 0.1742, 0.8533, 0.834], ["O", 0.0732, 0.8215, 0.3556], ["O", 0.8201, 0.0546, 0.8463], ["B", 0.3242, 0.0259, 0.193], ["O", 0.9365, 0.5308, 0.6505], ["B", 0.799, 0.0579, 0.7459], ["B", 0.3834, 0.7124, 0.047], ["B", 0.1951, 0.2564, 0.4057], ["B", 0.7297, 0.4774, 0.8822], ["O", 0.0385, 0.219, 0.788], ["B", 0.6229, 0.6262, 0.3151], ["B", 0.6178, 0.3331, 0.7722], ["O", 0.6356, 0.2839, 0.6795], ["B", 0.9951, 0.3104, 0.8289], ["B", 0.4859, 0.2881, 0.9164], ["B", 0.3097, 0.7205, 0.8732], ["O", 0.1457, 0.3205, 0.4766], ["B", 0.1145, 0.3136, 0.5763], ["O", 0.2447, 0.1625, 0.4311], ["O", 0.159, 0.0848, 0.7481], ["O", 0.6993, 0.404, 0.8066], ["B", 0.8087, 0.3317, 0.3699], ["O", 0.0004, 0.129, 0.3641], ["O", 0.8041, 0.5616, 0.8559], ["O", 0.7169, 0.4849, 0.1538], ["O", 0.0794, 0.3834, 0.0549], ["B", 0.3844, 0.9439, 0.4719], ["O", 0.9334, 0.8384, 0.9402], ["B", 0.644, 0.9355, 0.6883], ["B", 0.2898, 0.2348, 0.9209], ["B", 0.6586, 0.7261, 0.7046], ["B", 0.8583, 0.9127, 0.447], ["B", 0.6556, 0.2412, 0.9969], ["B", 0.1892, 0.9167, 0.12], ["B", 0.7097, 0.4206, 0.0679], ["O", 0.0699, 0.8577, 0.8089], ["O", 0.7248, 0.3079, 0.4368], ["O", 0.9221, 0.6619, 0.0377], ["B", 0.1155, 0.7992, 0.2616], ["O", 0.1252, 0.8763, 0.046], ["O", 0.3849, 0.7238, 0.7976], ["O", 0.7361, 0.1179, 0.3987], ["O", 0.4405, 0.6421, 0.1028], ["O", 0.4258, 0.8438, 0.4512], ["B", 0.5872, 0.1947, 0.6289], ["O", 0.3816, 0.295, 0.9402], ["O", 0.5508, 0.2591, 0.991], ["O", 0.0842, 0.7011, 0.2089], ["O", 0.9633, 0.3047, 0.9291], ["B", 0.9777, 0.7663, 0.3793], ["B", 0.7342, 0.4734, 0.2557], ["Ga", 0.8453, 0.9546, 0.2163], ["O", 0.7028, 0.7455, 0.9364], ["O", 0.262, 0.006, 0.1094], ["O", 0.6209, 0.1685, 0.5315], ["O", 0.7962, 0.9386, 0.3639], ["B", 0.9395, 0.1953, 0.4231], ["O", 0.8554, 0.977, 0.5326], ["O", 0.6144, 0.8935, 0.0212], ["B", 0.9957, 0.1356, 0.2575], ["O", 0.9105, 0.091, 0.2091], ["B", 0.7062, 0.0079, 0.3815], ["O", 0.7726, 0.0121, 0.0162], ["O", 0.4839, 0.79, 0.2245], ["B", 0.227, 0.057, 0.8194], ["O", 0.0596, 0.4005, 0.6118], ["O", 0.6931, 0.4769, 0.98], ["O", 0.2167, 0.2954, 0.1311], ["B", 0.4926, 0.6769, 0.1879], ["O", 0.7149, 0.306, 0.0644], ["B", 0.6193, 0.8081, 0.9499], ["O", 0.9199, 0.1718, 0.5239], ["O", 0.7963, 0.3929, 0.2862], ["B", 0.8848, 0.079, 0.576], ["O", 0.6982, 0.0354, 0.7106], ["O", 0.331, 0.674, 0.9649], ["B", 0.1649, 0.2565, 0.2172], ["O", 0.186, 0.8745, 0.2186], ["O", 0.6978, 0.1627, 0.9347], ["O", 0.4138, 0.9668, 0.2059], ["O", 0.5571, 0.6945, 0.7364], ["O", 0.692, 0.8394, 0.7058], ["O", 0.1968, 0.2955, 0.3091], ["O", 0.1964, 0.2793, 0.9519], ["O", 0.2421, 0.946, 0.8365], ["O", 0.9302, 0.8456, 0.185], ["B", 0.4251, 0.863, 0.1669], ["B", 0.9877, 0.3827, 0.0032], ["O", 0.9503, 0.6626, 0.3373], ["B", 0.9769, 0.8133, 0.8445], ["B", 0.1648, 0.3175, 0.045], ["O", 0.2097, 0.751, 0.856], ["B", 0.1117, 0.1795, 0.7223], ["O", 0.9776, 0.4069, 0.7794], ["O", 0.3183, 0.9854, 0.4029], ["O", 0.5469, 0.933, 0.6446], ["B", 0.9958, 0.6386, 0.2452], ["O", 0.9104, 0.8183, 0.4435], ["O", 0.8783, 0.0895, 0.6793], ["Ga", 0.5377, 0.83, 0.3693], ["O", 0.9104, 0.7339, 0.7966], ["B", 0.2881, 0.0844, 0.3687], ["O", 0.2968, 0.1026, 0.2652]]}, "run_times": ["r²SCAN and HSE06 on the channel's crystal in our DFT code (8 atoms): 8 s on 16 vCPUs (Intel Xeon).", "melt, quench and vibrations of the glass with PET-MAD, 6 runs (130 atoms): 2,469 to 3,295 s each on 4 vCPUs (AMD EPYC).", "r²SCAN relaxation of the glass in our DFT code, 6 runs (130 atoms): 175 to 1,091 s each on 16 vCPUs (AMD EPYC, Intel Xeon).", "levels of the glass in our DFT code, once with HSE06 and twice with dielectric-dependent PBE0, 6 runs (130 atoms): 273 to 951 s each on 16 vCPUs (AMD EPYC, Intel Xeon).", "melt and quench of the insulator on the channel with PET-MAD, 10 runs (305 atoms): 729 to 2,109 s each on 16 vCPUs (AMD EPYC, Intel Xeon).", "r²SCAN relaxation of the stack in our DFT code, 10 runs (401 atoms): 238 to 690 s each on 16 vCPUs (Intel Xeon)."]}